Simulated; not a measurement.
{"formula": "CaCoN3", "space_group": "Pmma", "property": "relaxed structure and formation energy", "method": {"name": "r²SCAN", "program": "dft", "known_error": "On magnetic metals in our tests, it missed measured formation enthalpies by 0.08 eV per atom and volumes by 2% on average. Its competing phases and elements may have used any of our builds. Put on one zero, their energies agreed within 0.13 meV per atom in nine of ten, but about one magnetic run in fifty ended in another state."}, "notes": ["A learned potential took the relaxation's first steps, and DFT finished it. No distortion of lower symmetry was looked for, except any that an order of spins or orbitals brings, so the crystal may be unstable against one.", "The hull is built from a list of measured and predicted phases of these elements, in the same method. Most of those were relaxed by a learned potential and then loosely by DFT, which in a few left the potential's cell as it was.", "In our tests the cohesive energies of 22 transition metals missed by 0.4 eV per atom on average, and a compound carries its elements' errors in proportion.", "The states at the Fermi level are averaged over about 0.1 eV.", "A label such as N1 counts that element's sites, in the structure's order.", "The formation energy is relative to fcc Ca, ferromagnetic fcc Co (lower in r²SCAN than its usual form) and N₂ molecules.", "r²SCAN can give a metal moments that are too large, or that the real one lacks, and can choose the wrong order."], "caution": "Some of these results are doubtful; see the notes after them.", "structure": {"cell": {"a": 5.763, "b": 3.399, "c": 7.088}, "sites": [["Ca", "2e", 0.25, 0, 0.1723], ["Co", "2f", 0.25, 0.5, 0.8469], ["N", "2b", 0, 0.5, 0], ["N", "2f", 0.25, 0.5, 0.4386], ["N", "2f", 0.25, 0.5, 0.6015]], "relaxed_in": "r²SCAN", "before_relaxation": {"source": "a calculated one from the Alexandria database", "space_group": "Pmma", "cell": {"a": 5.682, "b": 3.531, "c": 7.036}, "sites": [["Ca", "2e", 0.25, 0, 0.1773], ["Co", "2f", 0.25, 0.5, 0.85], ["N", "2b", 0, 0.5, 0], ["N", "2f", 0.25, 0.5, 0.4381], ["N", "2f", 0.25, 0.5, 0.6044]]}}, "values": {"formation_energy_eV_per_atom": -0.383, "energy_above_hull_meV_per_atom": 49, "cohesive_energy_eV_per_atom": 4.62, "band_gap_eV": 0.0, "states_at_fermi_level_per_eV_per_atom": 0.27, "unenhanced_sommerfeld_coefficient_mJ_per_K2_per_mol_of_atoms": 0.65, "density_g_per_cm3": 3.37, "volume_Å3_per_atom": 13.88, "magnetic_order": "antiferromagnetic", "kind_of_order_is_decided_in_this_method": true, "net_moment_μB_per_formula_unit": 0.0, "dimensions_of_bonding": 3, "is_polar": false, "nearest_neighbours_Å": {"N–N": 1.15, "Co–N": 1.74, "Ca–N": 2.54}, "neighbours": {"Ca": "6 N at 2.54 Å [CaN₆ trigonal prism]", "Co": "3 N (1 at 1.74 and 2 at 1.80 Å) [CoN₃ trigonal plane]", "N1": "2 Co at 1.80 Å (180° apart) and 4 Ca at 2.54 Å", "N2": "1 N at 1.15 Å and 2 Ca at 2.54 Å", "N3": "1 N at 1.15 Å and 1 Co at 1.74 Å (N–N–Co 180°)"}, "shortest_distances_of_other_pairs_Å": {"Ca–Co": 2.86, "Ca–Ca": 3.4, "Co–Co": 3.4}, "lowest_mixture_of_other_formulas": [{"formula": "CaCoN", "space_group": "P4_2/mmc", "share_of_atoms": 0.6, "formation_energy_eV_per_atom": -0.709, "structure_is_by_analogy": true}, {"formula": "N2", "space_group": "Pa-3", "share_of_atoms": 0.4, "formation_energy_eV_per_atom": -0.016, "structure_is_from": "the Materials Project"}], "energy_above_that_mixture_meV_per_atom": 49}, "notes_on_the_results": {"notes": ["Through its 6 N, Ca shares faces with 2 Ca, edges with 2 Ca and 2 Co, and corners with 4 Ca (Ca–N–Ca 180°) and 4 Co. Through its 3 N, Co shares edges with 2 Ca, and corners with 4 Ca and 2 Co (Co–N–Co 180°).", "Another structure of this formula, one from OQMD in space group C2/m, lies 20 meV per atom below the crystal. That structure has a formation energy of −0.403 eV per atom and 14.7 Å³ per atom, and is listed with 10 atoms in its primitive cell. On its own mesh of k-points, that structure's gap is 0.5 eV in r²SCAN (a full calculation may find another magnetic order, and a gap that differs by about 1 eV).", "It has no gap, as the valence and conduction bands overlap, by at least 0.67 eV.", "Without a U, r²SCAN may turn an insulating nitride with moments into a metal: in our tests HSE06 opened a gap of over 0.3 eV in 12 of 40 such metals."]}, "run_times": {"relaxation_and_ground_state": ["The learned potential PET-OMat, first guess at the structure, which DFT may not use (10 atoms): 7 s on 4 vCPUs (AMD EPYC).", "r²SCAN single point, 14 runs (10 atoms): from 6 s (240 k-points, light settings) to 31 s (240 k-points, spin-polarised, light settings) on 4 vCPUs (AMD EPYC), summing to 3.9 min.", "r²SCAN single point, 25 runs (spin-polarised): from 7 s (20 atoms, 120 k-points, light settings) to 48 s (40 atoms, 168 k-points) on 16 vCPUs, summing to 6.5 min.", "r²SCAN relaxation, 13 runs (spin-polarised): from 10 s (10 atoms, 280 k-points, 2 steps) to 99 s (40 atoms, 168 k-points, 5 steps) on 16 vCPUs, summing to 7.2 min.", "r²SCAN single point with band energies, 3 runs (20 atoms, 336 k-points, spin-polarised): from 20 s (bands at 14 k-points) to 25 s (bands at 137 k-points) on 16 vCPUs (AMD EPYC), summing to 67 s.", "Together these used 4.2 vCPU-hours."]}}